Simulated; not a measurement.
{"formula": "C18H10Ca2CuO14", "space_group": "P-1", "property": "relaxed structure and formation energy", "method": {"name": "r²SCAN+rVV10", "program": "dft", "known_error": "On molecular and organic crystals with hydrogen in our tests, none with a Hubbard U, it put 14 formation energies 0.1 eV per atom below their measured enthalpies, and made volumes 5% too small, on average. Its competing phases and elements may have used one too. Put on one zero, their energies agreed within 0.13 meV per atom in nine of ten, but about one magnetic run in fifty ended in another state."}, "notes": ["The hull is built from a list of measured and predicted phases of these elements, in the same method. Most of those were relaxed by a learned potential and then loosely by DFT, which in a few left the potential's cell as it was.", "In our tests the cohesive energies of 22 transition metals missed by 0.4 eV per atom on average, and a compound carries its elements' errors in proportion.", "The formation energy leaves out zero-point energy, which matters with so much hydrogen.", "An organic compound can lie far above the hull and still keep, since its bonds change only over high barriers.", "The groups are judged by their atoms' distances, and leave out bonds to metals.", "A label such as H1 counts that element's sites, in the structure's order.", "Our list of phases has no other structure of this formula, so none was compared.", "r²SCAN binds monovalent Cu in oxides too weakly against divalent Cu and the metal, by about 0.1 eV for each Cu atom in our test against measurement. So it makes Cu₂O unstable against CuO and Cu, though the real one is stable.", "Without a U, the gap in r²SCAN+rVV10 of a compound with moments on an open d shell can be several times too narrow.", "r²SCAN+rVV10 can choose the wrong magnetic order, or give one to a crystal that really has none."], "caution": "Some of these results are doubtful; see the notes after them.", "structure": {"cell": {"a": 6.497, "b": 8.729, "c": 8.873, "alpha": 103.27, "beta": 110.47, "gamma": 92.68}, "sites": [["Ca", "2i", 0.3641, 0.206, 0.4122], ["Cu", "1a", 0, 0, 0], ["H", "2i", 0.0682, 1.0076, 0.6852], ["H", "2i", 0.1077, 0.8347, 0.6096], ["H", "2i", 0.1664, 0.3267, 0.7251], ["H", "2i", 0.3055, 0.5807, 0.2312], ["H", "2i", 0.3355, 0.8329, 0.8753], ["C", "2i", 0.1845, 0.292, 0.0309], ["C", "2i", 0.2099, 0.4377, 0.8212], ["C", "2i", 0.229, 0.4388, 0.9823], ["C", "2i", 0.2524, 0.5792, 0.7827], ["C", "2i", 0.268, 0.5722, 0.6169], ["C", "2i", 0.2904, 0.5817, 0.1058], ["C", "2i", 0.3019, 0.7226, 0.9043], ["C", "2i", 0.3219, 0.7235, 0.0662], ["C", "2i", 0.3754, 0.8746, 0.1978], ["O", "2i", 0.0057, 0.0993, 0.3738], ["O", "2i", 0.1084, 0.161, 0.9157], ["O", "2i", 0.2151, 0.3035, 0.1795], ["O", "2i", 0.2709, 0.4392, 0.5287], ["O", "2i", 0.301, 0.9988, 0.1558], ["O", "2i", 0.2884, 0.7025, 0.578], ["O", "2i", 0.4905, 0.8829, 0.3459]], "relaxed_in": "r²SCAN+rVV10", "before_relaxation": {"source": "a measured one from the Crystallography Open Database", "space_group": "P-1", "cell": {"a": 6.664, "b": 8.754, "c": 8.925, "alpha": 103.06, "beta": 110.14, "gamma": 92.78}, "sites": [["Ca", "2i", 0.3666, 0.208, 0.4147], ["Cu", "1a", 0, 0, 0], ["H", "2i", 0.044, 0.9871, 0.669], ["H", "2i", 0.087, 0.844, 0.604], ["H", "2i", 0.1834, 0.3423, 0.7501], ["H", "2i", 0.2966, 0.5824, 0.2178], ["H", "2i", 0.3297, 0.8159, 0.8852], ["C", "2i", 0.1822, 0.2915, 0.0361], ["C", "2i", 0.2192, 0.4377, 0.831], ["C", "2i", 0.2293, 0.439, 0.9886], ["C", "2i", 0.2623, 0.5789, 0.7926], ["C", "2i", 0.2805, 0.5722, 0.6272], ["C", "2i", 0.2837, 0.5818, 0.1105], ["C", "2i", 0.3071, 0.7214, 0.9117], ["C", "2i", 0.3185, 0.7235, 0.0712], ["C", "2i", 0.3661, 0.8745, 0.2011], ["O", "2i", 0.0146, 0.104, 0.3889], ["O", "2i", 0.1123, 0.1625, 0.9218], ["O", "2i", 0.2051, 0.3019, 0.182], ["O", "2i", 0.2845, 0.4402, 0.541], ["O", "2i", 0.2915, 0.9967, 0.1595], ["O", "2i", 0.3007, 0.7023, 0.5898], ["O", "2i", 0.4767, 0.883, 0.3473]]}}, "values": {"formation_energy_eV_per_atom": -0.9, "energy_above_hull_meV_per_atom": 148, "cohesive_energy_eV_per_atom": 5.58, "band_gap_eV": 1.83, "gap_is_direct": false, "least_direct_gap_eV": 2.1, "density_g_per_cm3": 2.17, "volume_Å3_per_atom": 10.1, "magnetic_order": "ferromagnetic", "kind_of_order_is_decided_in_this_method": false, "net_moment_μB_per_formula_unit": 1.0, "covalent_groups_of_non_metals_per_formula_unit": {"H2O": 2, "C9H3O6": 2}, "dimensions_of_bonding": 3, "is_polar": false, "nearest_neighbours_Å": {"H–O": 0.97, "H–C": 1.08, "C–O": 1.24, "C–C": 1.39, "Cu–O": 1.95, "Ca–O": 2.27}, "neighbours": {"Ca": "7 O (6 at 2.27 to 2.45 and 1 at 2.96 Å)", "Cu": "4 O (2 at 1.95 and 2 at 1.96 Å) [CuO₄ square]", "H1": "1 O at 0.97 Å, facing 1 O at 2.09 Å (O–H···O 134°)", "H2": "1 O at 0.99 Å, facing 1 O at 1.73 Å (O–H···O 174°)", "H3, H4 and H5": "1 C at 1.08 Å", "C1, C5 and C9": "2 O at 1.24 to 1.29 Å (120 to 124° apart) and 1 C at 1.48 to 1.50 Å", "C2, C6 and C7": "1 H at 1.08 Å and 2 C at 1.39 to 1.40 Å (C–C–C 120°)", "C3, C4 and C8": "3 C at 1.39 to 1.50 Å", "O1": "2 H at 0.97 and 0.99 Å (108° apart) and 1 Ca at 2.35 Å", "O2": "1 C at 1.29 Å and 1 Cu at 1.95 Å (C–O–Cu 110°)", "O3, O4 and O6": "1 C at 1.24 to 1.28 Å and 1 Ca at 2.27 to 2.33 Å", "O5": "1 C at 1.29 Å, 1 Cu at 1.96 Å (C–O–Cu 124°) and 1 Ca at 2.45 Å", "O7": "1 C at 1.25 Å and 2 Ca at 2.35 and 2.96 Å"}, "shortest_distances_of_other_pairs_Å": {"Ca–C": 3.1, "Ca–Cu": 3.57}, "lowest_mixture_of_other_formulas": [{"formula": "CaCO3·6H2O", "space_group": "C2/c", "share_of_atoms": 0.426, "formation_energy_eV_per_atom": -1.38, "structure_is_from": "the Materials Project"}, {"formula": "C", "share_of_atoms": 0.322}, {"formula": "CaCO3", "space_group": "Pnma", "share_of_atoms": 0.13, "formation_energy_eV_per_atom": -2.484, "structure_is_from": "the Materials Project"}, {"formula": "CO2", "space_group": "Pa-3", "share_of_atoms": 0.1, "formation_energy_eV_per_atom": -1.384, "structure_is_from": "the Materials Project"}, {"formula": "Cu", "share_of_atoms": 0.022}], "energy_above_that_mixture_meV_per_atom": 148}, "measured": ["Measured at an unlisted temperature: a = 6.664 Å, b = 8.754 Å, c = 8.925 Å, α = 103.06°, β = 110.14° and γ = 92.78° (Zhang and Zhang, Acta Crystallographica E, 2017; COD 2242235). The relaxed volume is 3.7% smaller. In the measured cell, the relaxed fractional coordinates put every atom but H within 0.13 Å of its measured place, and every H within 0.22 Å. A measured place of H is often rough, above all where it was found with X-rays, which hardly see H and put it too near the atom that it is bonded to.", "Measured: volume 10.48 Å³/atom (296 K, diffraction)."], "notes_on_the_results": {"notes": ["DFT reaches this structure both by itself and after a learned potential has taken the relaxation's first steps. No distortion of lower symmetry was looked for, except any that an order of spins or orbitals brings, so the crystal may be unstable against one.", "The lowest orders that were compared lie within 1 meV per magnetic atom of each other, so in this method the crystal would order only below about 10 K, if at all, unless other pairs of spins couple more strongly.", "Through its 7 O, Ca shares an edge with 1 Ca, and a corner with 1 Cu. Through its 4 O, Cu shares corners with 2 Ca. That count leaves out C.", "The formation energy is relative to fcc Ca, fcc Cu, H₂ molecules, graphite and O₂ molecules.", "The magnetic order is undecided, since the lowest states are too close to rank with confidence.", "The band gap runs from the top of the valence bands at a point near k = (0.24, 0.32, 0.22) in the majority spin to the bottom of the conduction bands at the zone-boundary point k = (0.5, 0, −0.5) in the other. The least direct gap within one spin lies at the zone-boundary point k = (0, 0.5, 0). Here k is in the reciprocal axes of the conventional cell."]}, "run_times": {"relaxation_and_ground_state": ["The learned potential PET-MAD, first guess at the structure, which DFT may not use (45 atoms): 26 s on 4 vCPUs (Intel Xeon).", "r²SCAN+rVV10 single point, 20 runs: from 15 s (45 atoms, 36 k-points, spin-polarised, light settings) to 83 s (90 atoms, 60 k-points, spin-polarised) on 16 vCPUs, summing to 9.7 min.", "r²SCAN+rVV10 relaxation, 2 runs (45 atoms, spin-polarised): 38 s (24 k-points, 9 steps) and 44 s (18 k-points, 10 steps) on 16 vCPUs (AMD EPYC).", "r²SCAN+rVV10 single point with band energies, 2 runs (45 atoms, 120 k-points, spin-polarised): 67 s (bands at 62 k-points) and 69 s (bands at 71 k-points) on 16 vCPUs (AMD EPYC).", "Together these used 3.6 vCPU-hours."]}}